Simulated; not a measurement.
{"formula": "Ba3SiO5", "space_group": "I4/mcm", "property": "point defect", "of": {"defect": "F on O's site", "site": ["O", "4c", 0, 0, 0]}, "method": {"name": "r²SCAN supercell at one k-point, searched from several starting structures in PBEsol, relaxed in VASP, given its energies by single points in our DFT code, corrected for its size, and set against HSE06's band edges", "program": "VASP 6.6.1 for the supercells' structures, with our DFT code for their energies, our DFT code for the band edges and the permittivity, and pydefect 0.10.1 for the correction", "known_error": "Twenty donors' levels were 0.15 eV from measured ones on average, but the seven deeper than 0.1 eV were 0.4 off and the worst 1.4; formation energies were 0.5 eV off for Schottky and Frenkel pairs, nearly all in halides, and a like calculation of neutral oxygen vacancies was 0.8 eV off. All those tests but the oxygen vacancies' had VASP's energies for the supercells, and not our DFT code's. The cells weren't relaxed again in our DFT code, which would usually change the energies only slightly."}, "notes": ["Charges from +1 to −1 were calculated, in a supercell of 72 atoms whose images lie 10.3 Å apart. There, at one mean-value k-point, away from Γ, VASP relaxed nine defect structures with PBEsol, and then, with r²SCAN, the best at each charge that the defect held. A relaxation stops, often at its first step in the second functional, once it is predicted to gain under 4 meV more in the first or 8 meV in the second, and that gain is counted. One that runs out of steps may have up to 50 meV left. The size correction (after Kumagai and Oba) uses a static permittivity of 20 to 28 by axis. Of two sites it is on the one that is lowest at a charge of +1, by 1.75 eV in PBEsol. Its other charges were started only there, and on another site its levels may differ.", "The remaining notes are on the crystal's structure and ground state.", "The gap in r²SCAN is typically 20 to 30% too narrow, by our tests."], "caution": "Some of these results are doubtful; see the notes after them.", "values": {"host_band_gap_eV": 5.01, "stable_charges": [1], "further_charges_may_be_stable": true, "transition_levels": [], "formation_energy_with_fermi_level_at_valence_band_top_eV": {"+1": -3.36}, "formation_energy_with_fermi_level_in_mid_gap_eV": -0.85, "growth_for_these_energies": {"favours_the_defect": "most", "chemical_potentials_from_elements_at_0_K_eV": {"F": -6.17, "O": -5.35}, "in_equilibrium_with": ["solid Ba₂SiO₄ from the Materials Project", "solid BaF₂ from the Materials Project", "solid Ba₃SiO from the Materials Project"]}}, "structure": {"cell": {"a": 7.299, "c": 11.273}, "sites": [["Ba", "4a", 0, 0, 0.25], ["Ba", "8h", 0.1824, 0.6824, 0], ["Si", "4b", 0, 0.5, 0.25], ["O", "4c", 0, 0, 0], ["O", "16l", 0.1272, 0.6272, 0.3373]], "relaxed_in": "r²SCAN", "starting_structure": "a measured one from the Crystallography Open Database"}, "ground_state": {"method": "r²SCAN", "program": "our DFT code", "energy_above_hull_meV_per_atom": 0, "magnetic_order": "none"}, "notes_on_the_results": {"notes": ["Aligned by the mean electrostatic potential, HSE06's valence-band top lies 0.76 eV below r²SCAN's, and its conduction-band bottom 0.37 eV above r²SCAN's, whose gap is 3.89 eV with the supercell's settings. Unless it is said below, a deep level stays put while those edges move, so its depth changes by that edge's shift.", "The formation energies and levels are from single points in our DFT code with r²SCAN, at the same k-point, on the structures that VASP relaxed: the perfect cell's and the defect's at a charge of +1, and also as the trapped electron distorts it. The elements' energies are our DFT code's too, as the chemical potentials are. The structures, the spins, the orbitals that decide which states count and the relaxation that follows a capture are VASP's. So are r²SCAN's own gap and band edges above, and the energy by which the perfect crystal traps a carrier, which therefore compares only roughly with the energies here.", "It isn't known whether the defect can turn negative.", "At a charge of +1, it has 6 Ba at 2.75 to 2.93 Å and 8 O at 3.34 Å, where O had 6 Ba at 2.67 to 2.82 Å and 8 O at 3.41 Å. At a charge of 0 the defect has the localised electron. 32% of its orbital is on one Ba, with 29% on another Ba nearby. The first Ba's 7 bonds to O, of 2.60 to 2.91 Å, lengthen by between 0.03 and 0.09 Å, and its bond to F, of 2.75 Å, hardly changes.", "The following capture's numbers are only for information, and aren't settled, since the energy of one of its two charges isn't. At a charge of 0 the defect can capture a hole from the valence-band top, which frees 4.62 eV. The atoms then move, by 2.7 amu^½ Å in mass-weighted distance, and give 0.85 eV to phonons, so the emission peaks at 3.78 eV. Of that relaxation, 0.40 eV is the correction for the cell's size, mostly for the ions' polarisation beyond it. The motion and its forces are only those within the cell. By the forces that set off that motion, the phonons' mean energy is 52 meV, and so the Huang–Rhys factor is 16. That makes the band 0.49 eV wide at half its height in the cold, and 0.56 eV at 300 K. The two states' parabolas cross 4.2 eV up, which is the classical barrier to capture without light. Any error in HSE06's gap passes into these energies.", "An electron traps itself beside it by 0.39 eV, and in the perfect crystal by perhaps 0.28 eV, both by VASP, so the defect hardly binds it, and the energy and levels at a charge of 0 aren't counted.", "These numbers aren't settled, and are only for information. With the Fermi level at the valence-band top, the formation energy came out at 1.26 eV at a charge of 0. A localised carrier's energy is from an orbital of the distorted cell without it, and moves with its band edge from r²SCAN to HSE06. Counted from the valence-band top, the runs put the level (+1/0) at 4.62 eV.", "F₂ and O₂ are taken as no richer than at 1000 K and 1 bar, and all else is at 0 K. With the Fermi level less than 3.36 eV above the valence-band top its energy is below zero, so it would form until it had pushed the Fermi level back.", "Only the nearest neighbours are listed, so longer bonds may be left out. HSE06 often makes so wide a gap too narrow, by a few tenths of an eV or, in the widest, by over 2 eV, so levels may lie further from one edge or both than is given, and one just inside the true gap may be missed. The edges' error also passes into the formation energies of charged states, and of those with a shallow or localised carrier."]}, "run_times": {"this_property": ["Our DFT code, r²SCAN single point, 4 runs: from 8 s (18 atoms, 32 k-points) to 68 s (72 atoms, 1 k-point) on 4 vCPUs, summing to 2.2 min.", "Our DFT code, HSE06 single point with band energies (18 atoms, 16 k-points, bands at 1 k-point): 31 s on 16 vCPUs (AMD EPYC).", "Our DFT code, r²SCAN single point with band energies, 2 runs (18 atoms, 75 k-points): 6 s (bands at 4 k-points) and 31 s (bands at 14 k-points) on 4 vCPUs.", "Our DFT code, r²SCAN DFPT Γ-point phonons, permittivity and Born charges with their ground state (18 atoms, 32 k-points, 32-point k-mesh for the density and further k-points of its own for the field's response): 26 s on 16 vCPUs (AMD EPYC).", "pydefect, finite-size charge corrections, 13 runs: 2 to 4 s each on 4 vCPUs, summing to 36 s.", "Its runs, timed or not, include those on the perfect crystal, and any on an element, but not those behind its hull of competing phases."]}}